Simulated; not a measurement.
{"formula": "C13HF9N2", "space_group": "P-1", "property": "electric field gradients and quadrupole couplings", "method": {"name": "r²SCAN+rVV10", "program": "dft", "known_error": "In our tests on 74 crystals, 83 quadrupole couplings of various elements lay typically 10% from the measured ones, and within 25% four times in five, though small ones can be far off."}, "notes": ["The gradients are for atoms at rest. Vzz is the tensor's principal value of largest size. A coupling is the size of eQVzz/h, for the isotope's tabulated quadrupole moment Q (Stone, IAEA, INDC(NDS)-0833, 2021). A site's number counts its element's sites in the structure's order.", "Our tests had no ²H, and no ¹⁴N in a molecule. Where water or a CH₃, NH₃ or NH₄ group turns, a measured coupling is an average, and can be far smaller.", "The remaining notes are on the crystal's structure and ground state.", "In a crystal of molecules, the gap in r²SCAN+rVV10 was typically 35 to 45% narrower than by G₀W₀ in our tests."], "structure": {"cell": {"a": 3.602, "b": 12.265, "c": 13.661, "alpha": 68.08, "beta": 82.4, "gamma": 89.61}, "sites": [["C", "2i", 0.0125, 0.1197, 0.206], ["C", "2i", 0.0243, 0.8893, 0.2639], ["C", "2i", 0.0227, 0.137, 0.3012], ["C", "2i", 0.0304, 0.3567, 0.6566], ["C", "2i", 0.0724, 0.7581, 0.6876], ["C", "2i", 0.0865, 0.7836, 0.8792], ["C", "2i", 0.1108, 0.0092, 0.1938], ["C", "2i", 0.1622, 0.7011, 0.2432], ["C", "2i", 0.1816, 0.6656, 0.7729], ["C", "2i", 0.1761, 0.1724, 0.635], ["C", "2i", 0.186, 0.6786, 0.8694], ["C", "2i", 0.1864, 0.8236, 0.2044], ["C", "2i", 0.2009, 0.2936, 0.5965], ["H", "2i", 0.4824, 0.8905, 0.0433], ["N", "2i", 0.3037, 0.0131, 0.1026], ["N", "2i", 0.351, 0.9021, 0.1096], ["F", "2i", 0.0486, 0.7449, 0.5966], ["F", "2i", 0.0641, 0.4732, 0.615], ["F", "2i", 0.0975, 0.7897, 0.9745], ["F", "2i", 0.1429, 0.0534, 0.3835], ["F", "2i", 0.2816, 0.5659, 0.7626], ["F", "2i", 0.2933, 0.5913, 0.9514], ["F", "2i", 0.3232, 0.6424, 0.1853], ["F", "2i", 0.3547, 0.1174, 0.5765], ["F", "2i", 0.3984, 0.3544, 0.5024]], "relaxed_in": "r²SCAN+rVV10", "starting_structure": "a measured one from the Crystallography Open Database"}, "values": {"sites": {"C1": {"Vzz_1e21_V_per_m2": 0.68, "asymmetry": 0.72}, "C2": {"Vzz_1e21_V_per_m2": 0.66, "asymmetry": 0.64}, "C3": {"Vzz_1e21_V_per_m2": 3.8, "asymmetry": 0.67}, "C4": {"Vzz_1e21_V_per_m2": 3.86, "asymmetry": 0.58}, "C5": {"Vzz_1e21_V_per_m2": 4.01, "asymmetry": 0.45}, "C6": {"Vzz_1e21_V_per_m2": 4.09, "asymmetry": 0.58}, "C7": {"Vzz_1e21_V_per_m2": -0.51, "asymmetry": 0.58}, "C8": {"Vzz_1e21_V_per_m2": 4.2, "asymmetry": 0.31}, "C9": {"Vzz_1e21_V_per_m2": 3.83, "asymmetry": 0.63}, "C10": {"Vzz_1e21_V_per_m2": 3.86, "asymmetry": 0.57}, "C11": {"Vzz_1e21_V_per_m2": 4.07, "asymmetry": 0.44}, "C12": {"Vzz_1e21_V_per_m2": -1.76, "asymmetry": 0.3}, "C13": {"Vzz_1e21_V_per_m2": 4.06, "asymmetry": 0.37}, "H": {"Vzz_1e21_V_per_m2": 2.99, "asymmetry": 0.18, "isotope": "2H", "quadrupole_coupling_size_MHz": 0.206, "highest_NQR_line_MHz": 0.164}, "N1": {"Vzz_1e21_V_per_m2": -8.85, "asymmetry": 0.66, "Vzz_axis": "at 39° to its shortest bond (to C)", "isotope": "14N", "quadrupole_coupling_size_MHz": 4.37, "highest_NQR_line_MHz": 4.0}, "N2": {"Vzz_1e21_V_per_m2": -7.2, "asymmetry": 0.78, "Vzz_axis": "at 88° to the line to its nearest atom, an H", "isotope": "14N", "quadrupole_coupling_size_MHz": 3.56, "highest_NQR_line_MHz": 3.37}, "F1": {"Vzz_1e21_V_per_m2": 29.4, "asymmetry": 0.14}, "F2": {"Vzz_1e21_V_per_m2": 29.0, "asymmetry": 0.16}, "F3": {"Vzz_1e21_V_per_m2": 28.7, "asymmetry": 0.18}, "F4": {"Vzz_1e21_V_per_m2": 28.8, "asymmetry": 0.15}, "F5": {"Vzz_1e21_V_per_m2": 29.1, "asymmetry": 0.17}, "F6": {"Vzz_1e21_V_per_m2": 29.3, "asymmetry": 0.13}, "F7": {"Vzz_1e21_V_per_m2": 29.0, "asymmetry": 0.12}, "F8": {"Vzz_1e21_V_per_m2": 28.8, "asymmetry": 0.15}, "F9": {"Vzz_1e21_V_per_m2": 29.2, "asymmetry": 0.14}}}, "ground_state": {"method": "r²SCAN+rVV10", "program": "dft", "energy_above_hull_meV_per_atom": 326, "magnetic_order": "none"}, "notes_on_the_results": {"notes": ["By Löwdin's projections, N1's p orbital along the axis of Vzz holds 1.53 electrons, and the two across it 1.12 each on average; N2's p orbital along the axis of Vzz holds 1.53 electrons, and the two across it 1.18 each on average. These counts move charge from anions to cations, so they compare only between sites with like neighbours, and to about 0.03 electron. In our tests such counts followed large changes of a gradient, but not always those of about 10%.", "The remaining notes are on the crystal's structure and ground state.", "Its volume ends 7% smaller than in the measured structure from which it began. The calculation leaves out thermal and zero-point expansion."]}, "run_times": {"this_property": ["r²SCAN+rVV10 single point with electric field gradients (50 atoms, 84 k-points): 45 s on 16 vCPUs (Intel Xeon).", "r²SCAN+rVV10 single point (50 atoms, 84 k-points): 63 s on 16 vCPUs (Intel Xeon).", "Together these used 29 vCPU-minutes."]}}